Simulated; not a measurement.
{"formula": "Sr5In2As", "space_group": "I4/mcm", "property": "electric field gradients and quadrupole couplings", "method": {"name": "r²SCAN", "program": "dft", "known_error": "In our tests on 74 crystals, none a known magnet or with a U, 83 quadrupole couplings lay typically 10% from the measured ones, but small ones can be far off, and in four salts with nearly degenerate d orbitals Fe's Mössbauer splittings were mostly 1.6 to 3 times too large."}, "notes": ["The gradients are for atoms at rest. Vzz is the tensor's principal value of largest size. A coupling is the size of eQVzz/h, for the isotope's tabulated quadrupole moment Q (Stone, IAEA, INDC(NDS)-0833, 2021). A site's number counts its element's sites in the structure's order.", "Spin–orbit coupling is left out, which can move the gradients at and beside In. In our tests it moved some heavy elements' by next to nothing, and Bi's in Bi₂Se₃ by over half.", "The gradients are those of the magnetic state, whose order, uneven filling of the orbitals or slight distortion can give a site a gradient or an asymmetry that the structure's symmetry forbids. Where it makes a site's atoms differ, the largest is given. An NQR line leaves out the hyperfine field of that order, which would split it."], "caution": "Some of these results are doubtful; see the notes after them.", "structure": {"cell": {"a": 8.35, "c": 16.556}, "sites": [["Sr", "4c", 0, 0, 0], ["Sr", "16l", 0.1722, 0.6722, 0.1516], ["In", "8h", 0.3779, 0.8779, 0], ["As", "4a", 0, 0, 0.25]], "relaxed_in": "r²SCAN", "starting_structure": "a guess, made by putting other elements into a known structure and scaling its cell"}, "values": {"sites": {"Sr1": {"Vzz_1e21_V_per_m2": 7.24, "asymmetry": 0.0, "isotope": "87Sr", "quadrupole_coupling_size_MHz": 53.4, "highest_NQR_line_MHz": 8.9}, "Sr2": {"Vzz_1e21_V_per_m2": 1.47, "asymmetry": 0.2, "isotope": "87Sr", "quadrupole_coupling_size_MHz": 10.8, "highest_NQR_line_MHz": 1.8}, "In": {"Vzz_1e21_V_per_m2": -13.2, "asymmetry": 0.55, "isotope": "115In", "quadrupole_coupling_size_MHz": 247, "highest_NQR_line_MHz": 40.2}, "As": {"Vzz_1e21_V_per_m2": 2.53, "asymmetry": 0.0, "Vzz_axis": "along c", "isotope": "75As", "quadrupole_coupling_size_MHz": 19.0, "highest_NQR_line_MHz": 9.52}}}, "ground_state": {"method": "r²SCAN", "program": "dft", "energy_above_hull_meV_per_atom": 99, "magnetic_order": "ferromagnetic", "kind_of_order_is_decided_in_this_method": false}, "notes_on_the_results": {"notes": ["By Löwdin's projections, As's p orbital along the axis of Vzz holds 1.33 electrons, and the two across it 1.36 each on average. These counts move charge from anions to cations, so they compare only between sites with like neighbours, and to about 0.03 electron. In our tests an imbalance of under 0.2 electron followed the gradient poorly.", "At Sr1, Sr2 and In, a coarser mesh of k-points may change the gradient by up to a quarter, or by 0.04 × 10²¹ V/m² where it is small.", "The remaining notes are on the crystal's structure and ground state.", "The magnetic order is undecided, since a rougher run with opposed spins, which are slight within the atomic spheres, ended near or below parallel spins and wasn't followed up. DFT often gives a metal weak moments that the real one lacks, so this one's may not be real."]}, "run_times": {"this_property": ["r²SCAN single point with electric field gradients, 2 runs (16 atoms, spin-polarised): 71 s (392 k-points) and 73 s (147 k-points) on 16 vCPUs (Intel Xeon).", "r²SCAN single point (16 atoms, 147 k-points, spin-polarised): 53 s on 16 vCPUs (Intel Xeon).", "Together these used 53 vCPU-minutes."]}}